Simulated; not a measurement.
{"material": "amorphous SiO₂/largely crystalline HfO₂ with an oxide layer of 75% Lu and 25% Nb", "family": "dipole layers between amorphous silica and largely crystalline hafnia", "design": {"dopant": "Lu", "codopant": "Nb", "share": 25}, "added_cations_1e14_per_cm2": {"Lu": 5.44, "Nb": 1.81}, "method": "Learned potentials made this structure. NEP89 quenched the two films, and PET-MAD relaxed them, and then, with every mass set to 25 u, melted the middle of the stack at 5000 K, held it at 3200 K for 4.5 ps, cooled it to 1400 K in 9 ps and then to 100 K, and relaxed it. r²SCAN at 500 eV (PAW, Γ point, dipole correction) then relaxed it for up to 12 steps, towards 0.12 eV/Å. Atoms tagged 0 stayed where the potentials put them, and those tagged 2 moved as one body. The undoped stacks' and crystalline oxides' values were calculated beforehand in the DFT code, with the same PAW files. A threshold shift is the vacuum step of a blank, which is the same stack with a layer of HfO₂, less this stack's.", "check_against_measurements": "This method missed its check: for six elements, differences between mean shifts were 0.32 V off, where 0.25 was allowed and predicting no change gives 0.44. That supports a large change's direction, and not its size. The other quantities are unchecked. No measured shift was compared for Lu. No measured shift was compared for Nb.", "limits": "There is no silicon channel, gate metal or fixed charge, and the layer was put at the interface by hand. The potentials have no explicit long-range electrostatics. PET-MAD's energies favour large dipoles more than r²SCAN's do, so it probably exaggerates differences between layers. The slab's free faces can set its gap. The melt's height is fixed by an assumed volume for each oxide, which the added thickness mostly repeats.", "note": "This is one small glass. Its step scatters from glass to glass by 0.6 to 1.2 V, depending on the layer, so only the mean of many is a prediction. A state's shares are as the DFT code divides it among the atoms, and another division would give other shares.", "zero_of_the_shifts": "The blank only adds HfO₂ to HfO₂, which should shift nothing, yet its vacuum step lies 0.26 ± 0.05 V from that of the stack with no layer, for an unknown cause. So the zero of these shifts is unsure by about that much, and those from the blank were mostly more negative than the measured ones. This layer's mean shift is negative from the blank and positive from the stack with no layer, so the calculation doesn't show which way it moves a threshold.", "threshold_shift_of_all_cells_V": {"mean": -0.088, "standard_error": 0.078, "cells": 126, "mean_from_the_stack_with_no_layer": 0.186}, "r2SCAN": {"vacuum_step_hafnia_less_silica_eV": -1.818, "slab_gap_eV": 3.515, "highest_filled_state_shares": {"O": 0.89, "Si": 0.03, "Hf": 0.0, "Lu": 0.08, "Nb": 0.0}, "lowest_empty_state_shares": {"O": 0.32, "Si": 0.02, "Hf": 0.07, "Lu": 0.01, "Nb": 0.59}, "threshold_shift_V": 0.293, "largest_force_left_eV_per_angstrom": 0.106, "dopants": {"Lu": {"effective_coordination_number": 5.46, "oxygen_bond_angstrom": 2.219, "share_of_its_oxygens_on_Si": 0.6, "share_of_its_oxygens_on_Hf": 0.5}, "Nb": {"effective_coordination_number": 4.29, "oxygen_bond_angstrom": 1.901, "share_of_its_oxygens_on_Si": 0.56, "share_of_its_oxygens_on_Hf": 0.22}}, "Si_O_Si_bridges": 37, "oxygens_on_one_Si": 22, "O_O_bonds": 0}, "structure_from_the_learned_potentials": {"cell_angstrom": [10.5, 10.5, 29.0], "elements": "O Si Si O O O Si O O O O Si O Si Si O Si Si O O O Si Si O O O O O O O O O Si O O O Si Si O O O Si O O O O Si O Si O Si O O O O Si O O Si Si O O Si Si O O Si O Si O O O Hf O O Hf O O Hf O O O Hf Hf Hf O O Hf O O Hf O O Hf O O O Hf O O O O O O Hf Hf O O O O O O O O O O O Hf Hf O O O O O O Hf Hf O O Hf O O Hf Hf Hf O O O O Hf O Hf Hf Hf Lu O Lu O O O Lu Lu O O O Lu O O O Nb O O O Nb O Lu", "tags": "1101111001111010111110111011011110010100000000110000011001111100100100001221221122211221221112221111111221112112122212211121221222112222211112211111111111111111111111", "positions_angstrom": [[1.605, 2.463, 9.267], [1.726, 7.987, 9.311], [0.545, 3.571, 8.775], [2.909, 9.181, 13.385], [10.405, 4.334, 10.001], [6.347, 3.232, 13.512], [5.956, 0.34, 13.823], [4.433, 6.752, 5.188], [5.133, 9.379, 5.684], [8.311, 0.936, 10.23], [4.853, 5.51, 9.412], [2.15, 9.129, 14.861], [9.674, 1.301, 14.255], [8.955, 9.348, 6.824], [9.493, 7.566, 10.671], [5.259, 4.156, 5.244], [2.529, 8.195, 12.051], [10.303, 0.353, 15.414], [10.333, 1.032, 16.888], [6.931, 0.962, 15.011], [3.647, 3.81, 13.818], [8.358, 6.497, 8.078], [6.799, 0.745, 10.828], [6.079, 9.242, 14.128], [3.332, 0.587, 9.535], [4.256, 7.725, 7.625], [8.56, 6.615, 9.701], [8.949, 3.399, 12.637], [6.817, 6.023, 8.002], [6.918, 0.797, 12.485], [0.98, 7.898, 12.418], [0.352, 7.445, 9.88], [4.937, 0.497, 9.368], [9.848, 2.943, 7.801], [9.446, 10.3, 8.039], [9.323, 6.076, 18.18], [4.066, 5.213, 5.622], [1.919, 1.199, 10.213], [5.896, 3.523, 7.654], [5.955, 1.586, 5.729], [10.474, 4.151, 5.511], [6.244, 3.152, 6.108], [1.408, 8.662, 7.862], [2.59, 8.597, 5.621], [10.284, 9.016, 5.899], [8.441, 7.936, 7.398], [5.193, 4.066, 14.227], [2.492, 8.786, 10.53], [6.064, 0.06, 6.342], [7.864, 3.404, 5.922], [1.165, 8.214, 6.328], [2.559, 4.74, 5.174], [1.379, 4.453, 7.677], [0.536, 0.271, 10.038], [5.739, 1.771, 10.091], [1.242, 4.994, 6.126], [0.971, 6.608, 6.157], [2.517, 6.602, 9.178], [3.583, 2.647, 18.604], [9.496, 10.433, 9.675], [3.659, 7.105, 12.315], [7.106, 4.206, 9.87], [9.262, 3.897, 6.586], [3.867, 6.323, 8.415], [5.859, 9.954, 10.348], [5.434, 0.229, 7.842], [4.122, 8.143, 6.027], [9.039, 9.101, 10.56], [6.134, 4.733, 8.715], [9.126, 5.378, 7.228], [7.634, 10.082, 6.185], [3.843, 5.244, 7.221], [9.122, 5.018, 16.392], [5.474, 7.687, 22.009], [5.472, 10.41, 21.816], [9.145, 4.629, 19.598], [8.973, 7.686, 22.008], [7.225, 5.2, 23.77], [6.89, 7.783, 18.69], [3.827, 6.496, 15.987], [8.976, 10.41, 21.816], [0.223, 2.76, 23.82], [8.973, 3.908, 23.397], [5.516, 4.995, 19.82], [0.748, 2.75, 17.457], [3.722, 5.201, 23.771], [8.971, 2.436, 22.008], [5.785, 5.815, 16.307], [3.722, 8.009, 23.822], [7.223, 2.759, 23.826], [8.809, 10.323, 19.626], [0.067, 1.094, 20.064], [7.373, 0.385, 17.884], [8.975, 9.157, 23.399], [0.224, 8.009, 23.822], [0.224, 10.451, 23.773], [5.055, 8.939, 18.538], [2.134, 5.143, 19.634], [1.957, 6.55, 18.138], [3.405, 8.965, 15.875], [0.531, 4.596, 16.555], [7.244, 4.882, 17.178], [7.105, 9.199, 20.062], [0.222, 5.201, 23.771], [1.974, 3.907, 23.397], [0.2, 7.681, 18.663], [7.134, 3.833, 19.524], [5.198, 6.306, 18.235], [7.223, 10.45, 23.773], [3.727, 0.666, 20.198], [9.154, 6.39, 14.947], [8.975, 5.16, 21.813], [0.563, 3.852, 19.434], [1.974, 10.409, 21.816], [5.474, 5.161, 21.814], [5.474, 2.436, 22.01], [1.999, 9.039, 18.33], [5.474, 3.907, 23.397], [7.223, 6.572, 22.297], [8.8, 8.63, 18.23], [3.839, 3.63, 19.92], [0.321, 6.338, 20.175], [1.974, 2.435, 22.008], [7.29, 1.214, 20.222], [3.724, 2.76, 23.823], [3.723, 1.32, 22.299], [3.524, 7.835, 17.617], [7.224, 8.008, 23.824], [1.972, 5.16, 21.814], [1.974, 9.156, 23.398], [9.182, 3.301, 17.963], [5.03, 1.964, 18.261], [0.222, 6.571, 22.296], [5.474, 9.157, 23.399], [0.222, 1.321, 22.297], [1.973, 7.687, 22.006], [3.723, 10.451, 23.774], [0.084, 9.131, 19.976], [1.175, 7.849, 15.046], [1.752, 0.022, 19.724], [3.746, 6.27, 20.243], [7.222, 1.321, 22.299], [3.723, 6.572, 22.296], [5.635, 0.183, 19.598], [4.63, 7.67, 14.054], [2.268, 1.642, 18.462], [7.526, 9.608, 16.08], [2.113, 1.5, 11.765], [9.318, 6.689, 12.053], [4.496, 0.924, 13.825], [2.656, 1.823, 13.726], [8.697, 4.683, 10.99], [1.088, 5.329, 13.901], [2.845, 3.918, 17.775], [6.663, 7.684, 16.569], [7.116, 2.62, 17.548], [5.176, 3.867, 15.879], [1.821, 2.596, 15.641], [7.14, 6.369, 20.111], [0.1, 6.778, 13.755], [9.459, 9.498, 15.45], [5.646, 5.705, 14.204], [1.37, 0.044, 14.914], [8.126, 2.42, 13.882], [8.324, 3.336, 15.485], [2.484, 4.61, 15.596]]}, "structure_after_r2SCAN": {"cell_angstrom": [10.5, 10.5, 29.0], "elements": "O Si Si O O O Si O O O O Si O Si Si O Si Si O O O Si Si O O O O O O O O O Si O O O Si Si O O O Si O O O O Si O Si O Si O O O O Si O O Si Si O O Si Si O O Si O Si O O O Hf O O Hf O O Hf O O O Hf Hf Hf O O Hf O O Hf O O Hf O O O Hf O O O O O O Hf Hf O O O O O O O O O O O Hf Hf O O O O O O Hf Hf O O Hf O O Hf Hf Hf O O O O Hf O Hf Hf Hf Lu O Lu O O O Lu Lu O O O Lu O O O Nb O O O Nb O Lu", "tags": "1101111001111010111110111011011110010100000000110000011001111100100100001221221122211221221112221111111221112112122212211121221222112222211112211111111111111111111111", "positions_angstrom": [[1.595, 2.462, 9.27], [1.73, 7.973, 9.294], [0.545, 3.571, 8.775], [3.06, 9.112, 13.293], [10.407, 4.388, 9.97], [6.422, 3.112, 13.08], [6.059, 0.236, 13.743], [4.433, 6.752, 5.188], [5.133, 9.379, 5.684], [8.294, 0.988, 10.146], [4.856, 5.518, 9.415], [2.319, 9.037, 14.777], [9.738, 1.157, 13.918], [8.955, 9.348, 6.824], [9.468, 7.641, 10.658], [5.259, 4.156, 5.244], [2.517, 8.157, 12.005], [10.346, 0.15, 15.028], [10.223, 0.755, 16.532], [7.044, 0.866, 14.917], [3.686, 3.69, 13.661], [8.358, 6.497, 8.078], [6.799, 0.718, 10.744], [6.196, 9.135, 13.97], [3.31, 0.55, 9.453], [4.256, 7.725, 7.625], [8.567, 6.659, 9.692], [9.144, 3.299, 12.407], [6.817, 6.023, 8.002], [7.015, 0.686, 12.395], [0.953, 8.069, 12.429], [0.35, 7.505, 9.915], [4.913, 0.478, 9.346], [9.848, 2.943, 7.801], [9.446, 10.3, 8.039], [9.27, 5.896, 17.916], [4.066, 5.213, 5.622], [1.917, 1.161, 10.149], [5.896, 3.523, 7.654], [5.955, 1.586, 5.729], [10.474, 4.151, 5.511], [6.244, 3.152, 6.108], [1.408, 8.662, 7.862], [2.59, 8.597, 5.621], [10.284, 9.016, 5.899], [8.441, 7.936, 7.398], [5.279, 3.881, 13.896], [2.539, 8.758, 10.491], [6.064, 0.06, 6.342], [7.864, 3.404, 5.922], [1.165, 8.214, 6.328], [2.559, 4.74, 5.174], [1.379, 4.453, 7.677], [0.526, 0.26, 10.016], [5.693, 1.75, 10.1], [1.242, 4.994, 6.126], [0.971, 6.608, 6.157], [2.487, 6.571, 9.143], [3.546, 2.423, 18.219], [9.486, 10.467, 9.651], [3.534, 6.956, 12.263], [7.113, 4.214, 9.869], [9.262, 3.897, 6.586], [3.867, 6.323, 8.415], [5.864, 9.924, 10.286], [5.434, 0.229, 7.842], [4.122, 8.143, 6.027], [8.99, 9.161, 10.539], [6.134, 4.733, 8.715], [9.126, 5.378, 7.228], [7.634, 10.082, 6.185], [3.843, 5.244, 7.221], [9.062, 4.879, 16.117], [5.466, 7.463, 21.614], [5.464, 10.186, 21.42], [8.96, 4.344, 19.23], [8.965, 7.462, 21.612], [7.217, 4.976, 23.375], [6.94, 7.52, 18.34], [3.857, 6.282, 15.67], [8.968, 10.186, 21.421], [0.214, 2.536, 23.425], [8.965, 3.684, 23.002], [5.499, 4.696, 19.444], [0.629, 2.54, 17.143], [3.714, 4.977, 23.375], [8.963, 2.212, 21.612], [5.802, 5.563, 16.019], [3.714, 7.785, 23.427], [7.215, 2.535, 23.43], [8.803, 10.131, 19.211], [0.059, 0.898, 19.664], [7.28, 0.125, 17.547], [8.966, 8.933, 23.004], [0.216, 7.785, 23.427], [0.216, 10.227, 23.378], [5.106, 8.654, 18.269], [2.083, 4.913, 19.248], [1.928, 6.284, 17.692], [3.603, 8.834, 15.734], [0.431, 4.412, 16.3], [7.231, 4.706, 17.025], [7.183, 8.932, 19.691], [0.214, 4.977, 23.375], [1.966, 3.683, 23.002], [0.224, 7.451, 18.274], [7.069, 3.519, 19.269], [5.174, 6.053, 17.902], [7.215, 10.226, 23.377], [3.729, 0.478, 19.783], [9.048, 6.438, 14.89], [8.967, 4.936, 21.418], [0.469, 3.664, 19.06], [1.966, 10.186, 21.42], [5.466, 4.937, 21.419], [5.466, 2.212, 21.615], [2.062, 8.775, 18.06], [5.466, 3.683, 23.002], [7.215, 6.348, 21.902], [8.793, 8.449, 17.724], [3.802, 3.378, 19.559], [0.424, 6.207, 19.803], [1.966, 2.211, 21.612], [7.29, 0.955, 19.853], [3.715, 2.536, 23.428], [3.715, 1.096, 21.903], [3.569, 7.543, 17.384], [7.216, 7.785, 23.429], [1.964, 4.937, 21.419], [1.966, 8.933, 23.003], [9.076, 3.039, 17.587], [4.988, 1.756, 17.828], [0.214, 6.347, 21.901], [5.466, 8.933, 23.004], [0.214, 1.097, 21.902], [1.965, 7.463, 21.611], [3.715, 10.227, 23.378], [0.048, 8.946, 19.531], [1.32, 7.797, 15.072], [1.751, -0.184, 19.342], [3.69, 6.072, 19.827], [7.214, 1.097, 21.904], [3.715, 6.348, 21.901], [5.654, -0.055, 19.188], [4.724, 7.519, 13.882], [2.216, 1.436, 18.065], [7.676, 9.302, 15.8], [2.154, 1.407, 11.695], [9.262, 6.826, 12.065], [4.617, 0.843, 13.748], [2.73, 1.688, 13.621], [8.705, 4.772, 10.969], [0.925, 5.491, 13.765], [2.837, 3.729, 17.416], [6.622, 7.441, 16.206], [7.017, 2.31, 16.895], [5.464, 3.561, 15.522], [1.698, 2.507, 15.339], [7.147, 6.08, 19.737], [0.007, 7.001, 13.768], [9.563, 9.244, 14.844], [5.707, 5.518, 13.918], [1.474, -0.076, 14.746], [8.211, 2.288, 13.514], [8.302, 3.26, 15.097], [2.328, 4.577, 15.302]]}, "run_times": ["melt and quench of 2 cells with the learned potential PET-MAD, 64 runs (166 atoms): 3,004 to 6,030 s each on 4 vCPUs (AMD EPYC).", "r²SCAN relaxation, 127 runs (166 atoms): 113 to 1,209 s each on 16 vCPUs (AMD EPYC, Intel Xeon).", "HSE06 single point, 4 runs (166 atoms): 428 to 587 s each on 16 vCPUs (AMD EPYC)."]}